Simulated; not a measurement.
{"formula": "Mg2Si5N8", "space_group": "Cc", "property": "Seebeck coefficient against doping and temperature", "of": {"carriers": "holes"}, "method": {"name": "Boltzmann equation at a constant relaxation time, on r²SCAN's bands with spin–orbit coupling", "program": "The DFT code and BoltzTraP2 26.3.1", "known_error": "In our only tests with gaps over 1 eV in r²SCAN, on three oxides and TiCoSb, whose gaps reach 2.2 eV, it fell short of all 14 measured coefficients, typically by a third. Our checks add no k-points between the lines that a note describes, so a value can occasionally be off by several times what they show, above all where many bands cross near an edge, as in a supercell."}, "notes": ["Each mass is that of one parabolic band with as many holes and the same conductivity or Seebeck coefficient.", "The values without an axis are for grains of all orientations side by side. In so low a symmetry the axes are the conductivity's principal ones, which are found anew at each doping and temperature.", "While one sign of carrier conducts, the coefficient depends on how the relaxation time changes with energy, and not on its length. The second set of values has scattering in proportion to the density of states, which in doped crystals missed measurements by more, nearly always falling short, and sometimes had the wrong sign.", "The highest power factor is sought among the dopings of 10¹⁷ to 10²¹ per cm³ that give the coefficient the carriers' own sign, and leave the Fermi level within 0.5 eV of the gap.", "Doping only moves the Fermi level in the static crystal's bands, which is crude at 10²¹ per cm³. Phonon drag and polarons are left out, and whether the crystal can be so doped or so heated isn't calculated.", "The remaining notes are on the crystal's structure and ground state.", "The gap in r²SCAN is typically 20 to 30% too narrow, by our tests."], "values": {"net_doping_per_cm3": [1e+18, 1e+19, 1e+20, 1e+21], "seebeck_coefficient_microvolt_per_K": {"300 K": [690, 491, 295, 113], "600 K": [754, 556, 358, 161], "900 K": [782, 583, 385, 185]}, "seebeck_coefficient_with_scattering_by_density_of_states_microvolt_per_K": {"300 K": [650, 452, 257, 83], "600 K": [728, 530, 332, 143], "900 K": [768, 570, 372, 177]}, "seebeck_coefficient_by_axis_microvolt_per_K": {"best conducting": {"300 K": [707, 509, 312, 129], "600 K": [769, 571, 372, 173], "900 K": [790, 592, 393, 191]}, "second": {"300 K": [669, 470, 274, 88], "600 K": [730, 531, 333, 137], "900 K": [764, 566, 368, 170]}, "third": {"300 K": [679, 481, 284, 95], "600 K": [746, 548, 350, 156], "900 K": [781, 582, 384, 187]}}, "conductivity_over_relaxation_time_1e18_per_ohm_m_s": {"300 K": [0.011, 0.11, 1.0, 9.4], "600 K": [0.0086, 0.086, 0.85, 7.7], "900 K": [0.007, 0.07, 0.69, 6.4]}, "conductivity_over_relaxation_time_by_axis_1e18_per_ohm_m_s": {"best conducting": {"300 K": [0.017, 0.17, 1.7, 17], "600 K": [0.015, 0.15, 1.5, 15], "900 K": [0.013, 0.13, 1.3, 12]}, "second": {"300 K": [0.013, 0.13, 1.2, 9.5], "600 K": [0.0085, 0.085, 0.83, 6.9], "900 K": [0.0063, 0.063, 0.62, 5.3]}, "third": {"300 K": [0.0025, 0.025, 0.24, 2.0], "600 K": [0.0018, 0.018, 0.18, 1.6], "900 K": [0.0015, 0.015, 0.14, 1.3]}}, "fermi_level_below_the_valence_band_top_eV": {"300 K": [-0.15, -0.09, -0.02, 0.06], "600 K": [-0.35, -0.23, -0.11, 0.03], "900 K": [-0.56, -0.39, -0.21, -0.01]}, "conductivity_mass_in_electron_masses": {"300 K": [2.7, 2.7, 2.7, 3.0], "600 K": [3.3, 3.3, 3.3, 3.6], "900 K": [4.0, 4.0, 4.1, 4.4]}, "seebeck_mass_in_electron_masses": {"300 K": [4.6, 4.6, 4.5, 4.2], "600 K": [3.8, 3.8, 3.7, 3.4], "900 K": [3.1, 3.1, 3.1, 2.8]}, "highest_power_factor_over_relaxation_time_1e10_W_per_m_K2_s": {"300 K": 13, "600 K": 21, "900 K": 22}, "doping_at_that_power_factor_per_cm3": {"300 K": 5e+20, "600 K": 8e+20, "900 K": 9e+20}, "seebeck_coefficient_at_that_power_factor_microvolt_per_K": {"300 K": 164, "600 K": 184, "900 K": 192}, "gap_of_these_bands_eV": 3.85}, "structure": {"cell": {"a": 14.104, "b": 5.356, "c": 9.542, "beta": 110.98}, "sites": [["Mg", "4a", 0, 0.2368, 0], ["Mg", "4a", 0.0514, 0.2595, 0.6291], ["Si", "4a", 0.0288, 0.2249, 0.3183], ["Si", "4a", 0.2192, 0.0047, 0.0171], ["Si", "4a", 0.2253, 0.3119, 0.271], ["Si", "4a", 0.3319, 0.1856, 0.823], ["Si", "4a", 0.3348, 0.4938, 0.5812], ["N", "4a", 0.0937, 0.0455, 0.4749], ["N", "4a", 0.1007, 0.3964, 0.2335], ["N", "4a", 0.2461, 0.0152, 0.3549], ["N", "4a", 0.2585, 0.2783, 0.1142], ["N", "4a", 0.2898, 0.2257, 0.6319], ["N", "4a", 0.3165, 0.4858, 0.891], ["N", "4a", 0.4561, 0.0886, 0.8958], ["N", "4a", 0.4628, 0.4819, 0.6742]], "relaxed_in": "r²SCAN", "starting_structure": "a calculated one from the Open Quantum Materials Database"}, "ground_state": {"method": "r²SCAN", "program": "dft", "energy_above_hull_meV_per_atom": 56, "magnetic_order": "none"}, "notes_on_the_results": {"notes": ["The bands have a gap of 3.85 eV, against a gap of 3.85 eV without spin–orbit coupling.", "Within 0.3 eV of their top, the valence bands have maxima at a point near k = (0.19, 0, 0.27) (2 valleys) and at the zone-boundary point k = (0, 0, 0.5) (one valley, 0.02 eV lower). Here k is in the reciprocal axes of the conventional cell. Valleys with a barrier of under 15 meV between them count as one. Where two bands cross, the interpolation can make the crossing look like a valley.", "The sums count the calculated bands' states within 1.2 eV of the band edges, with BoltzTraP2's limit on the Fermi function's argument (fd._FD_XMAX) set to 60. For the second set, our script finds the mean squared velocity at each energy in bins of 0.005 meV, on up to eight randomly shifted k-meshes.", "BoltzTraP2 interpolated the bands from 423 k-points that symmetry leaves distinct, and misses further points near the edges by about 1 meV. The crystal's lattice planes lie up to 8.9 Å apart, so each k-point near a band edge was put on a line of 12 across the zone, at right angles to those planes. As a check, the sums were repeated with lines of half as many, and with a Fourier series that is smoother from one line to the next, each time with other random shifts. That changes the given tables of Seebeck coefficients and conductivities by 3% or less, with a coefficient's size taken as at least 86 μV/K and at most 500."]}, "run_times": {"this_property": ["r²SCAN+SOC single point with band energies, 3 runs (30 atoms, 30 k-points): from 35 s (bands at 36 k-points) to 1.8 min (bands at 115 k-points) on 16 vCPUs (AMD EPYC), summing to 3.1 min.", "r²SCAN+SOC single point with band energies, 2 runs (30 atoms, 30 k-points): 1.9 min (bands at 137 k-points) and 2.4 min (bands at 136 k-points) on 16 vCPUs (Intel Xeon).", "BoltzTraP2, band interpolation and Boltzmann transport, 3 runs (30 atoms, 20 bands): from 26 s (276 irreducible k-points) to 30 s (423 irreducible k-points) on 4 vCPUs (AMD EPYC), summing to 85 s.", "BoltzTraP2, band interpolation and search for valleys (30 atoms, 20 bands, 156 irreducible k-points): 2 s on 4 vCPUs (AMD EPYC).", "Together these used 2.1 vCPU-hours."]}}